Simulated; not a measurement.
{"formula": "Cs2TlIF2", "space_group": "P4/mmm", "property": "relaxed structure and formation energy", "method": {"name": "r²SCAN+rVV10", "program": "our DFT code"}, "notes": ["A learned potential took the relaxation's first steps, and DFT finished it. No distortion of lower symmetry was looked for, except any that an order of spins or orbitals brings, so the crystal may be unstable against one.", "The values with spin–orbit coupling rest on a further run, with no atom moved. All the others leave it out. In our tests on six compounds, our DFT code and VASP differed by 0.01 eV per atom on average in the coupling's effect on the formation energy.", "The hull is built from a list of measured and predicted phases of these elements, in the same method. Most of those were relaxed by a learned potential and then loosely by DFT, which in a few left the potential's cell as it was.", "Without spin–orbit coupling, which lowers free atoms of Tl, Pb, Bi and Po, the cohesive energy is too high.", "The formation energy is relative to bcc Cs, hcp Tl, solid I₂ and F₂ molecules.", "Our list of phases has no other structure of this formula, so none was compared.", "Without spin–orbit coupling, the gap in r²SCAN+rVV10 of a halide of Tl or Pb is typically about 10% too narrow.", "With spin–orbit coupling a gap in r²SCAN+rVV10 is usually too narrow, so it needn't be nearer the real one than the gap without."], "values": {"formation_energy_eV_per_atom": -2.161, "energy_above_hull_meV_per_atom": 44, "cohesive_energy_eV_per_atom": 3.35, "band_gap_eV": 2.23, "gap_is_direct": true, "least_direct_gap_eV": 2.23, "density_g_per_cm3": 5.38, "volume_Å3_per_atom": 32.65, "magnetic_order": "none", "formation_energy_with_spin_orbit_eV_per_atom": -2.129, "band_gap_with_spin_orbit_eV": 2.01, "least_direct_gap_with_spin_orbit_eV": 2.01, "dimensions_of_bonding": 3, "is_polar": false, "nearest_neighbours_Å": {"Tl–F": 2.53, "Cs–F": 3.12, "Tl–I": 3.82}, "neighbours": {"Cs": "4 F at 3.12 Å, 2 Cs at 3.65 and 3.99 Å, 4 Tl at 4.02 Å and 4 I at 4.10 Å [CsF₄I₄ square antiprism]", "Tl": "4 F at 2.53 Å and 2 I at 3.82 Å [TlF₄I₂ octahedron]", "I": "2 Tl at 3.82 Å and 8 Cs at 4.10 Å", "F": "2 Tl at 2.53 Å (180° apart) and 4 Cs at 3.12 Å"}, "lowest_mixture_of_other_formulas": [{"formula": "Cs2TlF3", "space_group": "Cmcm", "share_of_atoms": 0.5, "formation_energy_eV_per_atom": -2.579, "structure_is_from": "Alexandria"}, {"formula": "CsI", "space_group": "Pm-3m", "share_of_atoms": 0.333, "formation_energy_eV_per_atom": -1.802, "structure_is_from": "the Materials Project"}, {"formula": "TlF", "space_group": "Pbcm", "share_of_atoms": 0.167, "formation_energy_eV_per_atom": -1.889, "structure_is_from": "the Materials Project"}], "energy_above_that_mixture_meV_per_atom": 44}, "structure": {"cell": {"a": 5.064, "c": 7.639}, "sites": [["Cs", "2g", 0, 0, 0.2389], ["Tl", "1c", 0.5, 0.5, 0], ["I", "1d", 0.5, 0.5, 0.5], ["F", "2f", 0, 0.5, 0]], "relaxed_in": "r²SCAN+rVV10", "before_relaxation": {"source": "a calculated one from the Alexandria database", "space_group": "P4/mmm", "cell": {"a": 5.185, "c": 8.021}, "sites": [["Cs", "2g", 0, 0, 0.237], ["Tl", "1c", 0.5, 0.5, 0], ["I", "1d", 0.5, 0.5, 0.5], ["F", "2f", 0, 0.5, 0]]}}, "notes_on_the_results": {"notes": ["Through its 2 I and 4 F, Tl shares corners with 6 Tl (Tl–F/I–Tl 180°). That count leaves out Cs.", "No moments survive from a start with parallel spins.", "The band gap is direct, at A."], "on_the_method": {"known_error": "On compounds with a large volume per atom in our tests, it missed measured formation enthalpies by 0.06 eV per atom and volumes by 1.7% on average. Its competing phases and elements may have used any of our builds. Put on one zero, their energies agreed within 0.13 meV per atom in nine of ten, but about one magnetic run in fifty ended in another state."}}, "run_times": {"relaxation_and_ground_state": ["The learned potential PET-MAD, first guess at the structure, which DFT may not use (6 atoms): 11 s on 4 vCPUs (AMD EPYC).", "Our DFT code, r²SCAN+rVV10 single point, 3 runs (6 atoms): from 8 s (36 k-points) to 14 s (192 k-points) on 4 vCPUs (Intel Xeon), summing to 34 s.", "Our DFT code, r²SCAN+rVV10 relaxation (6 atoms, 75 k-points, 6 steps): 15 s on 4 vCPUs (Intel Xeon).", "Our DFT code, r²SCAN+rVV10 single point with band energies, 2 runs (6 atoms, 75 k-points): 8 s (bands at 3 k-points) and 13 s (bands at 41 k-points) on 4 vCPUs (Intel Xeon).", "Our DFT code, r²SCAN+rVV10+SOC single point with band energies (6 atoms, 36 k-points, bands at 9 k-points): 17 s on 4 vCPUs (Intel Xeon).", "Our DFT code, r²SCAN+rVV10+SOC single point with band energies (6 atoms, 36 k-points, with a search for the band edges over many further k-points): 8 s on 16 vCPUs (Intel Xeon).", "Together these used 8.7 vCPU-minutes."]}}